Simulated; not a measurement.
{"material": "amorphous SiO₂/largely crystalline HfO₂ with an oxide layer of 75% B and 25% Ba", "family": "dipole layers between amorphous silica and largely crystalline hafnia", "design": {"dopant": "B", "codopant": "Ba", "share": 25}, "added_cations_1e14_per_cm2": {"B": 5.44, "Ba": 1.81}, "method": "Learned potentials made this structure. NEP89 quenched the two films, and PET-MAD relaxed them, and then, with every mass set to 25 u, melted the middle of the stack at 5000 K, held it at 3200 K for 4.5 ps, cooled it to 1400 K in 9 ps and then to 100 K, and relaxed it. r²SCAN at 500 eV (PAW, Γ point, dipole correction) then relaxed it for up to 12 steps, towards 0.12 eV/Å. Atoms tagged 0 stayed where the potentials put them, and those tagged 2 moved as one body. The undoped stacks' and crystalline oxides' values were calculated beforehand in the DFT code, with the same PAW files. A threshold shift is the vacuum step of a blank, which is the same stack with a layer of HfO₂, less this stack's.", "check_against_measurements": "This method missed its check: for six elements, differences between mean shifts were 0.32 V off, where 0.25 was allowed and predicting no change gives 0.44. That supports a large change's direction, and not its size. The other quantities are unchecked. No measured shift was compared for B. No measured shift was compared for Ba.", "limits": "There is no silicon channel, gate metal or fixed charge, and the layer was put at the interface by hand. The potentials have no explicit long-range electrostatics. PET-MAD's energies favour large dipoles more than r²SCAN's do, so it probably exaggerates differences between layers. The slab's free faces can set its gap. The melt's height is fixed by an assumed volume for each oxide, which the added thickness mostly repeats.", "note": "This is one small glass. Its step scatters from glass to glass by 0.6 to 1.2 V, depending on the layer, so only the mean of many is a prediction. A state's shares are as the DFT code divides it among the atoms, and another division would give other shares.", "zero_of_the_shifts": "The blank only adds HfO₂ to HfO₂, which should shift nothing, yet its vacuum step lies 0.26 ± 0.05 V from that of the stack with no layer, for an unknown cause. So the zero of these shifts is unsure by about that much, and those from the blank were mostly more negative than the measured ones.", "threshold_shift_of_all_cells_V": {"mean": -0.662, "standard_error": 0.083, "cells": 128, "mean_from_the_stack_with_no_layer": -0.397}, "r2SCAN": {"vacuum_step_hafnia_less_silica_eV": -0.332, "slab_gap_eV": 4.552, "highest_filled_state_shares": {"O": 0.95, "Si": 0.0, "Hf": 0.05, "B": 0.0, "Ba": 0.0}, "lowest_empty_state_shares": {"O": 0.39, "Si": 0.0, "Hf": 0.61, "B": 0.0, "Ba": 0.0}, "threshold_shift_V": -1.007, "largest_force_left_eV_per_angstrom": 0.099, "dopants": {"B": {"effective_coordination_number": 2.82, "oxygen_bond_angstrom": 1.356, "share_of_its_oxygens_on_Si": 0.29, "share_of_its_oxygens_on_Hf": 0.65}, "Ba": {"effective_coordination_number": 6.36, "oxygen_bond_angstrom": 2.773, "share_of_its_oxygens_on_Si": 0.27, "share_of_its_oxygens_on_Hf": 0.73}}, "Si_O_Si_bridges": 44, "oxygens_on_one_Si": 8, "O_O_bonds": 0}, "structure_from_the_learned_potentials": {"cell_angstrom": [10.5, 10.5, 29.0], "elements": "O Si O O O O Si O O O Si O O O Si O O Si O Si O Si O O O Si O Si Si O Si Si O O O O Si O O O O O Si O O O O O Si Si Si Si O O O O O O O O Si O O Si Si Si O O Si O Si O Hf O O O Hf Hf Hf O O O Hf Hf O O O Hf Hf O O Hf O O O O Hf O O Hf Hf Hf O O O O O O Hf O Hf O O O O O Hf O Hf Hf O Hf O Hf O O O O O O Hf O Hf O O O O O Hf Hf O O O O O O B Ba O O O O B O O Ba O B O B B B O", "tags": "1010111101100101101110101000101111011100001000010010101001000001011011002222222111221221121211111221122211222111212121212121212122112212121112111111111111111111111", "positions_angstrom": [[9.613, 1.814, 12.846], [9.276, 6.598, 8.837], [0.824, 6.414, 11.626], [2.996, 5.014, 5.12], [9.309, 0.925, 10.385], [9.022, 6.922, 12.775], [5.567, 5.562, 13.179], [3.039, 7.484, 12.804], [1.563, 6.036, 6.851], [8.927, 6.171, 10.346], [1.575, 7.76, 12.144], [9.256, 2.443, 7.405], [2.486, 1.594, 8.844], [8.992, 9.672, 12.606], [8.118, 1.306, 7.294], [0.603, 8.373, 13.312], [5.342, 3.027, 11.058], [5.619, 5.34, 8.391], [3.239, 0.321, 11.392], [3.281, 9.455, 10.524], [9.758, 4.364, 12.085], [3.418, 9.474, 7.374], [3.472, 2.509, 12.738], [8.483, 7.932, 8.319], [4.182, 1.817, 15.433], [4.455, 5.193, 5.823], [5.246, 6.572, 5.461], [1.819, 4.564, 6.187], [8.928, 0.631, 11.969], [4.248, 5.209, 7.481], [3.262, 0.881, 12.905], [1.707, 2.822, 9.709], [4.212, 4.9, 12.502], [0.922, 2.487, 11.105], [0.328, 7.123, 8.783], [6.799, 4.832, 12.301], [9.472, 8.34, 13.431], [2.913, 3.776, 10.338], [0.644, 3.569, 8.692], [4.739, 2.2, 7.537], [10.146, 8.079, 6.409], [4.772, 8.794, 6.798], [9.767, 5.935, 11.719], [6.522, 4.073, 7.872], [7.016, 1.912, 6.26], [3.622, 9.763, 8.977], [6.17, 6.789, 7.919], [7.342, 1.1, 11.661], [5.922, 2.996, 6.781], [5.887, 7.631, 6.546], [7.848, 1.686, 10.169], [8.675, 8.676, 6.893], [2.041, 0.852, 13.923], [8.685, 10.321, 6.942], [1.85, 8.724, 10.852], [0.257, 4.085, 6.084], [2.465, 3.141, 6.709], [5.952, 5.159, 14.674], [2.119, 8.528, 7.227], [7.323, 1.287, 8.708], [10.026, 3.853, 7.538], [3.101, 0.407, 6.641], [5.366, 3.873, 5.521], [6.509, 4.143, 10.859], [0.922, 7.451, 7.29], [0.158, 3.043, 12.455], [7.779, 3.316, 10.295], [9.201, 5.213, 7.938], [3.904, 3.578, 11.615], [5.78, 5.307, 9.98], [3.167, 1.871, 7.389], [7.318, 8.254, 6.055], [9.726, 2.379, 22.35], [8.371, 9.383, 23.811], [3.12, 5.879, 23.821], [8.37, 5.878, 23.812], [9.738, 5.878, 22.344], [7.069, 4.126, 23.45], [9.738, 9.38, 22.342], [6.984, 0.427, 18.296], [1.932, 2.213, 19.758], [6.906, 7.978, 16.401], [1.824, 7.628, 23.451], [7.075, 7.629, 23.442], [7.295, 5.713, 18.67], [8.312, 0.643, 21.86], [5.921, 2.381, 23.879], [2.262, 2.585, 15.094], [8.27, 7.547, 19.592], [3.062, 4.121, 21.87], [10.38, 10.215, 15.985], [1.816, 0.631, 23.458], [6.341, 8.176, 19.086], [4.23, 9.39, 20.305], [8.76, 8.375, 14.881], [2.978, 4.379, 15.926], [5.85, 9.5, 17.396], [0.668, 2.379, 23.88], [5.591, 4.126, 22.066], [5.628, 2.248, 18.321], [3.061, 4.006, 19.753], [4.486, 5.879, 22.348], [0.342, 4.126, 22.067], [5.93, 5.884, 23.87], [5.712, 0.027, 15.702], [9.596, 2.477, 20.233], [3.074, 7.631, 21.866], [5.59, 0.633, 22.066], [4.474, 2.38, 22.357], [9.439, 3.946, 18.032], [3.154, 0.561, 19.722], [4.323, 5.682, 20.234], [5.931, 9.378, 23.872], [4.586, 0.266, 13.661], [5.601, 7.631, 22.054], [4.433, 2.378, 20.152], [7.069, 0.632, 23.449], [9.832, 0.819, 18.308], [4.485, 9.381, 22.35], [0.221, 9.482, 17.884], [3.112, 2.382, 23.839], [4.37, 7.553, 19.542], [8.313, 4.12, 21.862], [8.353, 4.24, 19.633], [0.679, 5.882, 23.875], [1.698, 8.419, 16.863], [3.12, 9.382, 23.822], [7.094, 2.598, 19.647], [0.342, 0.633, 22.067], [3.061, 0.643, 21.871], [6.584, 5.445, 16.717], [1.162, 2.274, 16.653], [1.817, 4.126, 23.457], [8.362, 2.381, 23.83], [6.521, 3.473, 16.919], [0.353, 7.63, 22.057], [9.358, 5.931, 20.254], [8.326, 7.631, 21.857], [8.393, 0.831, 19.705], [0.429, 2.658, 18.452], [9.095, 9.423, 20.131], [0.678, 9.376, 23.873], [1.652, 9.991, 19.11], [2.558, 7.206, 18.705], [5.397, 7.139, 12.855], [4.439, 0.606, 18.144], [3.86, 4.612, 16.92], [6.845, 2.574, 14.294], [8.33, 6.212, 15.85], [1.466, 4.468, 18.745], [8.711, 1.54, 15.546], [4.04, 3.646, 17.961], [4.295, 7.715, 12.272], [4.626, 5.742, 17.082], [4.074, 8.488, 17.581], [0.44, 5.903, 16.873], [4.448, 8.489, 11.154], [2.728, 8.068, 17.657], [9.529, 7.88, 18.077], [8.013, 7.535, 15.704], [9.568, 0.676, 15.793], [4.747, 0.657, 14.991], [1.021, 3.442, 13.738]]}, "structure_after_r2SCAN": {"cell_angstrom": [10.5, 10.5, 29.0], "elements": "O Si O O O O Si O O O Si O O O Si O O Si O Si O Si O O O Si O Si Si O Si Si O O O O Si O O O O O Si O O O O O Si Si Si Si O O O O O O O O Si O O Si Si Si O O Si O Si O Hf O O O Hf Hf Hf O O O Hf Hf O O O Hf Hf O O Hf O O O O Hf O O Hf Hf Hf O O O O O O Hf O Hf O O O O O Hf O Hf Hf O Hf O Hf O O O O O O Hf O Hf O O O O O Hf Hf O O O O O O B Ba O O O O B O O Ba O B O B B B O", "tags": "1010111101100101101110101000101111011100001000010010101001000001011011002222222111221221121211111221122211222111212121212121212122112212121112111111111111111111111", "positions_angstrom": [[9.636, 1.783, 12.815], [9.276, 6.598, 8.837], [0.824, 6.324, 11.592], [2.996, 5.014, 5.12], [9.328, 0.899, 10.354], [9.031, 6.889, 12.741], [5.564, 5.514, 13.121], [3.047, 7.401, 12.749], [1.563, 6.036, 6.851], [8.917, 6.154, 10.329], [1.585, 7.671, 12.094], [9.256, 2.443, 7.405], [2.486, 1.594, 8.844], [9.028, 9.636, 12.562], [8.118, 1.306, 7.294], [0.624, 8.316, 13.244], [5.354, 2.989, 10.979], [5.619, 5.34, 8.391], [3.115, 0.291, 11.316], [3.262, 9.409, 10.505], [9.719, 4.319, 12.052], [3.418, 9.474, 7.374], [3.499, 2.438, 12.665], [8.483, 7.932, 8.319], [4.178, 1.707, 15.295], [4.455, 5.193, 5.823], [5.246, 6.572, 5.461], [1.819, 4.564, 6.187], [8.959, 0.599, 11.943], [4.248, 5.209, 7.481], [3.186, 0.822, 12.829], [1.706, 2.816, 9.701], [4.222, 4.846, 12.438], [0.925, 2.477, 11.083], [0.328, 7.123, 8.783], [6.809, 4.791, 12.265], [9.497, 8.304, 13.394], [2.922, 3.764, 10.296], [0.644, 3.569, 8.692], [4.739, 2.2, 7.537], [10.146, 8.079, 6.409], [4.772, 8.794, 6.798], [9.756, 5.887, 11.699], [6.522, 4.073, 7.872], [7.016, 1.912, 6.26], [3.622, 9.763, 8.977], [6.17, 6.789, 7.919], [7.369, 1.073, 11.642], [5.922, 2.996, 6.781], [5.887, 7.631, 6.546], [7.871, 1.67, 10.163], [8.675, 8.676, 6.893], [1.946, 0.85, 13.813], [8.685, 10.321, 6.942], [1.862, 8.609, 10.783], [0.257, 4.085, 6.084], [2.465, 3.141, 6.709], [5.908, 5.086, 14.608], [2.119, 8.528, 7.227], [7.323, 1.287, 8.708], [10.026, 3.853, 7.538], [3.101, 0.407, 6.641], [5.366, 3.873, 5.521], [6.521, 4.11, 10.827], [0.922, 7.451, 7.29], [0.155, 3.026, 12.429], [7.803, 3.298, 10.27], [9.201, 5.213, 7.938], [3.92, 3.525, 11.559], [5.79, 5.298, 9.973], [3.167, 1.871, 7.389], [7.318, 8.254, 6.055], [9.722, 2.233, 22.149], [8.368, 9.237, 23.609], [3.117, 5.733, 23.619], [8.367, 5.733, 23.611], [9.735, 5.732, 22.142], [7.066, 3.98, 23.248], [9.735, 9.234, 22.14], [6.956, 0.298, 18.124], [1.937, 2.067, 19.559], [6.847, 7.829, 16.214], [1.82, 7.483, 23.249], [7.072, 7.484, 23.24], [7.285, 5.603, 18.541], [8.309, 0.497, 21.659], [5.918, 2.235, 23.677], [2.279, 2.55, 14.994], [8.269, 7.411, 19.409], [3.059, 3.976, 21.668], [10.42, 10.139, 15.808], [1.813, 0.485, 23.256], [6.332, 8.052, 18.872], [4.223, 9.235, 20.092], [8.776, 8.311, 14.831], [3.008, 4.34, 15.788], [5.807, 9.379, 17.222], [0.665, 2.233, 23.678], [5.588, 3.981, 21.864], [5.622, 2.116, 18.159], [3.053, 3.862, 19.572], [4.483, 5.734, 22.146], [0.339, 3.981, 21.866], [5.927, 5.738, 23.669], [5.752, -0.052, 15.52], [9.592, 2.341, 20.035], [3.071, 7.485, 21.665], [5.587, 0.487, 21.864], [4.471, 2.235, 22.156], [9.432, 3.832, 17.852], [3.144, 0.403, 19.53], [4.31, 5.539, 20.033], [5.928, 9.232, 23.67], [4.46, 0.099, 13.559], [5.598, 7.485, 21.852], [4.436, 2.226, 19.954], [7.066, 0.486, 23.248], [9.816, 0.695, 18.107], [4.482, 9.235, 22.148], [0.196, 9.346, 17.701], [3.109, 2.236, 23.637], [4.356, 7.394, 19.321], [8.31, 3.974, 21.66], [8.351, 4.112, 19.456], [0.676, 5.737, 23.673], [1.654, 8.281, 16.657], [3.116, 9.236, 23.62], [7.098, 2.465, 19.459], [0.339, 0.488, 21.865], [3.058, 0.497, 21.67], [6.587, 5.374, 16.603], [1.156, 2.194, 16.495], [1.814, 3.98, 23.255], [8.359, 2.235, 23.628], [6.514, 3.395, 16.78], [0.35, 7.484, 21.856], [9.37, 5.797, 20.053], [8.322, 7.486, 21.655], [8.385, 0.694, 19.505], [0.412, 2.54, 18.302], [9.122, 9.287, 19.917], [0.675, 9.231, 23.672], [1.641, 9.848, 18.906], [2.545, 7.058, 18.474], [5.406, 7.092, 12.804], [4.423, 0.477, 17.943], [3.878, 4.541, 16.801], [6.841, 2.499, 14.274], [8.335, 6.104, 15.708], [1.46, 4.337, 18.579], [8.761, 1.495, 15.456], [4.043, 3.528, 17.787], [4.302, 7.678, 12.242], [4.635, 5.67, 17.014], [4.035, 8.383, 17.351], [0.455, 5.765, 16.694], [4.455, 8.501, 11.157], [2.699, 7.941, 17.44], [9.492, 7.742, 17.863], [8.002, 7.425, 15.58], [9.612, 0.617, 15.682], [4.729, 0.535, 14.853], [1.038, 3.475, 13.679]]}, "run_times": ["melt and quench of 2 cells with the learned potential PET-MAD, 64 runs (163 atoms): 2,264 to 5,945 s each on 4 vCPUs (AMD EPYC, Intel Xeon).", "r²SCAN relaxation, 128 runs (163 atoms): 100 to 1,123 s each on 16 vCPUs (AMD EPYC, Intel Xeon).", "HSE06 single point, 4 runs (163 atoms): 363 to 443 s each on 16 vCPUs (AMD EPYC)."]}